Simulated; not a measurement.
{"formula": "Ta4Rh5Ir", "space_group": "P-1", "property": "Mössbauer parameters", "of": {"nucleus": "193Ir"}, "method": {"name": "r²SCAN", "program": "dft", "known_error": "These runs use's own PAW data, which differ from the ground state's."}, "notes": ["Spin–orbit coupling is left out, which can move the gradients at and beside Ta and Ir. In our tests it moved some heavy elements' by next to nothing, and Bi's in Bi₂Se₃ by over half."], "structure": {"cell": {"a": 4.761, "b": 5.534, "c": 6.351, "alpha": 76.18, "beta": 74.03, "gamma": 75.53}, "sites": [["Ta", "2i", 0.1959, 0.8144, 0.6245], ["Ta", "2i", 0.3713, 0.6231, 0.1929], ["Rh", "1a", 0, 0, 0], ["Rh", "2i", 0.2166, 0.3115, 0.5948], ["Rh", "2i", 0.3915, 0.0991, 0.2077], ["Ir", "1c", 0, 0.5, 0]], "relaxed_in": "r²SCAN", "starting_structure": "a calculated one from the Alexandria database"}, "values": {"sites": {"Ir": {"isomer_shift_mm_per_s": 1.17, "quadrupole_splitting_mm_per_s": 0.65, "Vzz_1e21_V_per_m2": 3.83, "asymmetry": 0.8, "Vzz_axis": "at 22° to its shortest bond (to Ta)"}}}, "ground_state": {"method": "r²SCAN", "program": "dft", "energy_above_hull_meV_per_atom": 46, "magnetic_order": "none"}, "notes_on_the_results": {"notes": ["The parameters are for atoms at rest. Velocities are for the γ ray of 73 keV. The splitting has the sign of eQVzz, for the ground level's tabulated quadrupole moment Q of +751 mb (Stone, IAEA, INDC(NDS)-0833, 2021).", "By Löwdin's projections in the DFT code, Ir's d orbitals hold 7.91 electrons, and dxy + dx²−y² − (dxz + dyz)/2 − dz² is +0.02, with z along the axis of Vzz. These counts move charge from anions to cations, so they compare only between sites with like neighbours, and to about 0.03 electron. A positive imbalance makes Vzz more positive, but uneven p orbitals, which aren't counted, often outweigh it.", "The isomer shift is against Ir metal, from the density at the nucleus by a straight line that is fitted to the measured shifts of 7 sites. So few sites make the known error itself unsure, and five of them are complex ions, which we calculated in salts of our own choice."]}, "run_times": {"this_property": ["r²SCAN single point with electric field gradients (10 atoms, 2,574 k-points): 81 s on 16 vCPUs (Intel Xeon).", "r²SCAN single point with electric field gradients on a coarser k-mesh as a check (10 atoms, 1,260 k-points): 94 s on 16 vCPUs (Intel Xeon).", "r²SCAN single point (10 atoms, 616 k-points): 42 s on 16 vCPUs (Intel Xeon).", "Together these used 58 vCPU-minutes."]}}